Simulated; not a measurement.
{"formula": "Sc7Au2Te2", "space_group": "Imm2", "property": "orbital make-up of the electronic states", "method": {"name": "r²SCAN, with Löwdin's projections of the states", "program": "our DFT code", "known_error": "In our tests on 61 crystals, our DFT code and VASP agreed within 0.05 eV on a centre and 1 point on a share nine times in ten, but another choice of orbitals often changes a share by 10 to 60% of itself, and typically moves a centre by 0.1 eV, or by 0.3 for an early metal's d and 0.7 for a metal's p."}, "notes": ["Our DFT code projects the states on free atoms' orbitals, made orthogonal by Löwdin's method, and our own script averages over energy, so counts and shares are approximate.", "A shell's centre is the mean energy of the middle 80% of its filled states, over all its element's atoms, and its marks are the means around their 10% and 90% points. Its count includes its share of the bonds, so a formally empty shell has one too.", "Energies are from the Fermi level, and states are counted down to −12 eV, or −17 for Sc 3d, Te 5s and Te 5p. A shell may have gaps between its marks, so its centre is a mean and needn't be a level. Weight in a distant band can pull a mark far out, and the centre too.", "Densities of states are of both spins, and are converged to about 5%, except beside narrow peaks and in dips. Those at the Fermi level are averaged over about 0.1 eV, so beside a steep edge they take in its tail.", "The rest of the states lies in shells that aren't named, such as most elements' outer s, or in no orbital, as between the atoms. Most metals' empty p shells aren't projected on, so their neighbours' counts and shares take in part of that weight.", "The d shell of Sc is wide enough to take in part of the neighbours' states, so its weight in the filled states and at the Fermi level can be too high.", "These states are calculated without spin–orbit coupling, which would split Au 5d and Te 5p."], "structure": {"cell": {"a": 3.861, "b": 14.425, "c": 9.114}, "sites": [["Sc", "2a", 0, 0, 0], ["Sc", "4d", 0, 0.1274, 0.41], ["Sc", "4d", 0, 0.3161, 0.624], ["Sc", "4d", 0, 0.3583, 0.2628], ["Au", "4d", 0, 0.2366, 0.9299], ["Te", "2a", 0, 0, 0.661], ["Te", "2b", 0, 0.5, 0.7585]], "relaxed_in": "r²SCAN", "starting_structure": "a calculated one, made by putting other elements into a structure from the Materials Project or the Crystallography Open Database and relaxing it with the learned potential PET-OMat"}, "values": {"filled_shells": {"Sc 3d": {"electrons_per_atom": 1.9, "centre_eV": -1.69, "lower_mark_eV": -5.4, "upper_mark_eV": -0.2}, "Au 5d": {"electrons_per_atom": 9.5, "centre_eV": -5.48, "lower_mark_eV": -5.8, "upper_mark_eV": -5.0}, "Te 5s": {"electrons_per_atom": 1.7, "centre_eV": -12.71, "lower_mark_eV": -13.2, "upper_mark_eV": -10.9}, "Te 5p": {"electrons_per_atom": 4.6, "centre_eV": -4.44, "lower_mark_eV": -5.8, "upper_mark_eV": -2.6}}, "states_at_the_fermi_level_per_eV_per_atom": 0.79, "mean_states_per_eV_per_atom_in_ranges_from_the_fermi_level": {"−1.5 to 0 eV": 0.72, "−0.3 to 0 eV": 0.82, "0 to 0.3 eV": 0.9, "0 to 1.5 eV": 1.04}, "shares_at_the_fermi_level_percent": {"Sc 3d": 85, "Au 5d": 2, "Te 5p": 1, "the rest": 13}, "states_at_the_fermi_level_per_eV_per_atom_of_its_element": {"Sc 3d": 1.04, "Au 5d": 0.079, "Te 5s": 0.009, "Te 5p": 0.033}}, "ground_state": {"method": "r²SCAN", "program": "our DFT code", "energy_above_hull_meV_per_atom": 27, "magnetic_order": "none"}, "notes_on_the_results": {"notes": ["Within 1.5 eV of the Fermi level the density of states, per eV and atom and averaged over about 0.1 eV, is highest (1.32) at +0.75 eV. Within 1.5 eV of the Fermi level it is lowest (0.41) at the lower end of that range."]}, "run_times": {"this_property": ["Our DFT code, r²SCAN single point with density of states (11 atoms, 10×10×10 k-mesh, 19×19×19 k-mesh for the density of states): 4.5 min on 16 vCPUs (AMD EPYC)."]}}